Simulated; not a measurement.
{"formula": "MoIr3", "space_group": "Pmmn", "property": "plasma frequency and Fermi velocity", "method": {"name": "r²SCAN", "program": "The DFT code and BoltzTraP2 26.3.1", "known_error": "In our tests on 28 metals, its plasma frequencies missed the measured ones by 13% in the median and were mostly too high, most of all in the magnets Fe and FeSn, at 1.7 and 2.6 times the measured."}, "notes": ["BoltzTraP2 interpolated the bands from 728 irreducible k-points. The sums over the Fermi surface are at 300 K, without spin–orbit coupling. The plasma frequency is Drude's, unscreened. All electrons are taken to have one mean free path λ, which isn't calculated. Correlations that make electrons heavier are left out."], "structure": {"origin_choice": 2, "cell": {"a": 4.359, "b": 5.514, "c": 4.799}, "sites": [["Mo", "2a", 0.25, 0.25, 0.1678], ["Ir", "2b", 0.25, 0.75, 0.1658], ["Ir", "4e", 0.25, 0.0045, 0.6697]], "relaxed_in": "r²SCAN", "starting_structure": "a calculated one from the Alexandria database"}, "values": {"plasma_frequency_eV": 4.66, "rms_fermi_velocity_1e5_m_per_s": 4.39, "resistivity_times_mean_free_path_1e-16_ohm_m2": 10.8, "lowest_plasma_frequency_eV": 4.54, "highest_plasma_frequency_eV": 4.82, "resistivity_times_mean_free_path_along_best_axis_1e-16_ohm_m2": 10.4, "resistivity_times_mean_free_path_along_worst_axis_1e-16_ohm_m2": 11.5}, "ground_state": {"method": "r²SCAN", "program": "dft", "energy_above_hull_meV_per_atom": 29, "magnetic_order": "none"}, "notes_on_the_results": {"notes": ["The plasma frequency is 4.82 eV along b, 4.63 along c and 4.54 along a, with a root mean square of 4.66. On their own k-mesh, these sums have 0.62 states per eV and atom at the Fermi level.", "The resistivity times λ is 10.4 × 10⁻¹⁶ Ω m² along a, 10.6 along b and 11.5 along c, with a harmonic mean of 10.8.", "The remaining notes are on the crystal's structure and ground state.", "The crystal lies 29 meV per atom above another structure of this formula, a measured one (COD 1523680) in space group P6_3/mmc."]}, "run_times": {"this_property": ["r²SCAN single point with band energies (8 atoms, 360 k-points, bands at 112 k-points): 31 s on 4 vCPUs (Intel Xeon).", "r²SCAN single point with band energies, 4 runs (8 atoms, 360 k-points): from 8 s (bands at 300 k-points) to 15 s (bands at 320 k-points) on 16 vCPUs (AMD EPYC), summing to 43 s.", "BoltzTraP2, band interpolation and Boltzmann transport, 3 runs (8 atoms): from 5 s (6 bands, 112 irreducible k-points) to 10 s (7 bands, 728 irreducible k-points) on 4 vCPUs (AMD EPYC), summing to 21 s.", "Together these used 15 vCPU-minutes."]}}